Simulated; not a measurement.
{"step": "Mo(CH3)Cl4* → MoCl4* + CH3*", "face": "Mo(321)", "about": "Part of a network of reactions for the thermal atomic layer deposition of Mo on itself. The slab was cut from the crystal at rev-vdW-DF2's lattice (a = 3.149 Å), and is 8.2 Å thick, with its lowest 45% of atoms held. It has narrow (110) terraces, between close-packed steps. In rev-vdW-DF2's tests of this slab with Cl, CO and an adatom, a finer k-mesh than the energies' moved an energy of adsorption by up to 0.02 eV (0.9%), a wider cell (where the site was the same) by 0.010 eV (0.5%), and more held layers by 0.007 eV (0.4%), where the percentages are of those energies' mean size.", "method": "Plane-wave PAW DFT in our DFT code. rev-vdW-DF2 made the structures and vibrations, from starts that learned potentials proposed, and r²SCAN+rVV10, optB88-vdW and RPBE are single points on those structures. optB88-vdW is close kin to rev-vdW-DF2, so their agreement shows little, and RPBE has no dispersion, so it binds large fragments too weakly. A star marks what is adsorbed. Each fragment is alone in its cell on a clean face, where a film that grows is crowded and rough. Energies are electronic, with no zero-point energy unless they say so. The slab is Mo66, with its lowest 30 atoms held, in a cell of 1.11 nm² by 25 Å, with a dipole correction. Its k-mesh is 2×2 shifted for structures and 3×3 for energies, which are extrapolated from a Gaussian smearing of 0.2 eV. Each energy had a search for lower electronic states. rev-vdW-DF2's also tested for a magnet, and the other methods have spin only where it found one. Wavenumbers are with the slab held still, so by the reduced mass the stretch of a bond to one of its atoms is too low, by up to about half where that atom is much the lighter. Reactants and products are each at their lowest found, and apart, from runs that aren't among those timed here. For a metal complex that any cycle doses, a whole silane, H2, O2, O3 and N2O, that is only among the forms in which it lands from the gas. Atoms count as bonded within 1.22 times the sum of their covalent radii plus 0.1 Å, and hollows of different stacking aren't told apart.", "search": "The learned potential PET-MAD began 36 scans and 80 guesses with the bonds half made, and refined the lowest. Another learned potential climbed from 32 copies of the lowest tops. DFT tried 2 of the lowest paths, and a lower one may exist. Moves between sites and conformers are taken to be faster than the step. One calculator jumped between all these structures, which is the likely cause of any warning on its trajectory's energy.", "known_errors": ["Against 15 barriers of small molecules on Ru, Rh, Ir and NiAl, derived from measurements (three are those of functionals that match molecular beams, one of them RPBE), the mean absolute error was 0.41 eV (46% of the mean size) in rev-vdW-DF2, 0.50 (55%) in r²SCAN+rVV10, 0.35 (39%) in optB88-vdW and 0.16 (18%) in RPBE. On average rev-vdW-DF2 put the 7 from the gas 0.56 eV (77%) too low, the 5 splittings on the surface 0.29 eV (31%) too low and the 3 recombinations 0.28 eV (22%) too high. In rev-vdW-DF2, 29 differences between them of over 0.2 eV (0.87 on average) were 58% off, and 86% had the right sign. So rev-vdW-DF2 missed our pass mark (0.2 eV and 25%, with differences under 50% off and 85% right in sign). RPBE met it. Trends between faces are barely tested. No measured case had a halogen, a precursor or a large ligand, or was on Mo or a silicide.", "In all 26 whole reactions that were checked against tabulated enthalpies (of metal halides, carbonyls and RuO₄), all four methods put the way from the gaseous precursor to the film too far uphill, by a mean 1.6 to 1.9 eV a molecule (47% to 57% of the mean size). Their spread doesn't show this error, and how it's shared among the steps is unknown.", "A random 162 steps were searched again on PET-MAD alone, about three times as hard and from another seed. In rev-vdW-DF2 its top was over 0.1 eV lower (about 14% of a typical barrier) in 24, and that much higher in 11. Only 10 of the lower ones were converged saddles that lead to the products, and those were at most 0.5 eV lower.", "As a test of the program alone, VASP made r²SCAN+rVV10 single points on the same structures for 1099 steps of smaller fragments without spin. Its barriers differed from our DFT code's by a mean 0.004 eV (0.6% of their mean size), and by at most 0.03."], "outcome": "On the lowest proposed path DFT couldn't converge this step's saddle, so the barrier is only an estimate, which may be too high or too low. The top is no stationary point: DFT relaxed it with its reacting coordinates held where PET-MAD's path was highest, and with springs on any other bond within the adsorbate that was about to part. Its distances from the slab were held too, as a first relaxation slid away from that point or was otherwise unsound. ", "reaction_energy_eV": {"rev-vdW-DF2": -1.12, "r²SCAN+rVV10": -1.38, "optB88-vdW": -1.1, "RPBE": -0.94, "range": "0.44 eV, 39% of their mean size (0.28 eV without RPBE)", "signs": "agree"}, "in_rev-vdW-DF2": {"apart": {"Mo(CH3)Cl4*": "Mo to 4 Mo; Cl to 2 Mo; Cl to 1 Mo (×3)", "MoCl4*": "Mo to 4 Mo; Cl to 2 Mo (×3); Cl to 1 Mo", "CH3*": "C to 2 Mo"}, "at_the_top": {"bonds_to_the_slab_Å": {"Mo1–Mo(s)": [2.33, 2.74, 2.76, 2.98, 3.13, 3.44], "Cl6–Mo(s)": [2.39, 2.45, 2.73], "Cl7–Mo(s)": [2.4, 2.67, 2.75], "Cl8–Mo(s)": [2.49, 2.5], "Cl9–Mo(s)": [2.42, 2.65]}, "own_bonds_Å": {"Mo1–C2": 2.43, "C2–H3": 1.09, "C2–H4": 1.1, "C2–H5": 1.1, "Mo1–Cl6": 2.88, "Mo1–Cl7": 2.88, "Mo1–Cl8": 2.86, "Mo1–Cl9": 2.85}, "bader_charge_e": -2.04, "bader_charges_e": {"Mo1": 0.61, "C2": -0.29, "H3": -0.01, "H4": -0.01, "H5": -0.01, "Cl6": -0.57, "Cl7": -0.6, "Cl8": -0.58, "Cl9": -0.59}, "work_function_eV": {"clean": 4.45, "with_it": 4.72}, "largest_move_of_a_slab_atom_Å": 0.25, "wavenumbers_cm-1": "105i 48i 41 65 81 99 113 119 156 179 188 215 239 250 262 271 336 362 410 639 661 1084 1396 1417 2931 3015 3078", "structure_Å": "Mo1 0.00 0.00 0.91; C2 1.04 0.64 3.01; H3 1.88 1.33 2.90; H4 1.37 -0.29 3.49; H5 0.25 1.10 3.62; Cl6 2.83 -0.38 1.27; Cl7 0.24 2.80 1.53; Cl8 0.46 -2.64 1.93; Cl9 -2.34 -0.99 2.22; Mo(s) -1.36 0.23 -1.48; Mo(s) 0.64 -1.66 -1.48; Mo(s) 1.64 0.69 -0.58; Mo(s) -0.43 2.60 -0.76; Mo(s) -3.29 -0.51 0.05; Mo(s) -1.28 -2.31 0.18; Mo(s) 3.71 -1.21 -0.78; Mo(s) 4.57 1.27 -0.01; Mo(s) 0.54 5.02 0.07; Mo(s) 2.54 3.13 0.05; Mo(s) 0.71 -4.29 0.07"}}, "run_times": ["a search for a fragment's poses with the learned potential PET-MAD (75 atoms): 452 s on 16 vCPUs (AMD EPYC).", "a search for a step's saddles with the learned potential PET-MAD (75 atoms): 2,310 s on 16 vCPUs (Intel Xeon).", "rev-vdW-DF2 search for a saddle and its ends in our DFT code, with the learned potential PET-MAD choosing the steps (75 atoms): 1,221 s on 16 vCPUs (AMD EPYC).", "rev-vdW-DF2 relaxation of a slab in our DFT code (66 atoms): 29 s on 16 vCPUs (AMD EPYC).", "rev-vdW-DF2 single point on a slab in our DFT code, with a search for lower electronic states, 3 runs (66 to 75 atoms): 16 to 1,169 s each on 16 vCPUs (AMD EPYC, Intel Xeon).", "r²SCAN+rVV10 single point on a slab in our DFT code, with a search for lower electronic states, 2 runs (66 to 75 atoms): 117 to 405 s each on 16 vCPUs (AMD EPYC, Intel Xeon).", "optB88-vdW single point on a slab in our DFT code, with a search for lower electronic states, 2 runs (66 to 75 atoms): 36 to 164 s each on 16 vCPUs (AMD EPYC).", "RPBE single point on a slab in our DFT code, with a search for lower electronic states, 2 runs (66 to 75 atoms): 34 to 55 s each on 16 vCPUs (AMD EPYC).", "searches for saddles and their ends with a learned potential, and not DFT (75 atoms): 23 s on one shared H100.", "rev-vdW-DF2 relaxation of a held top in our DFT code, with the learned potential PET-MAD choosing the steps (75 atoms): 167 s on 16 vCPUs (AMD EPYC).", "rev-vdW-DF2 force constants of an adsorbate by finite differences in our DFT code, 2 runs (75 atoms): 410 to 608 s each on 16 vCPUs (AMD EPYC)."]}